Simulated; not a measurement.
{"formula": "BaNbO3", "space_group": "P6_3/mmc", "property": "infrared spectrum", "method": {"name": "r²SCAN, from the harmonic vibrations at Γ and the Born charges", "program": "dft", "known_error": "In our tests of r²SCAN on 200 measured infrared and Raman lines of 41 crystals, half of the frequencies were within 1.6% and nine in ten within 7%, soft ones worst, but no intensity was compared with a measurement."}, "notes": ["Only a few kinds of bond are examined in naming a mode's motion, so it may also stretch others.", "The lines are at their harmonic, transverse frequencies, and a negative one is imaginary. Stability away from Γ wasn't calculated. Intensities are areas, averaged over directions and for a mole of the formula as it's written. A relative one has the largest as 100, and is null where symmetry forbids the line. Brackets give the direction of the field that is absorbed. Only the main shares of the kinetic energy are given."], "caution": "Some of these results are doubtful; see the notes after them.", "structure": {"cell": {"a": 5.976, "c": 9.415}, "sites": [["Ba", "2a", 0, 0, 0], ["Ba", "2c", "1/3", "2/3", 0.25], ["Nb", "4f", "1/3", "2/3", 0.6188], ["O", "6g", 0.5, 0, 0], ["O", "6h", 0.8264, 0.6528, 0.25]], "relaxed_in": "r²SCAN", "starting_structure": "a calculated one from the Open Quantum Materials Database"}, "values": {"infrared_active_lines": 12, "strongest_line_cm-1": null}, "ground_state": {"method": "r²SCAN", "program": "dft", "energy_above_hull_meV_per_atom": 79, "magnetic_order": "none"}, "notes_on_the_results": {"notes": ["In r²SCAN the least direct gap is only 0.10 eV, under our limit of 0.3 eV, below which the response to a field may not be converged. So the spectrum's numbers are only as calculated, and the instability is unsure too. None but the number of lines counts as a value.", "By symmetry, the optical modes are 2A1g + 2E1g + 4E2g, seen in Raman spectra alone; 5A2u + 7E1u, seen in infrared spectra alone; and A1u + A2g + 3B1g + 2B1u + 5B2u + 6E2u, seen in neither.", "The second strongest line, at 251 cm⁻¹, is 84% as strong as the strongest, so a small error could make them change places.", "The Born charges, as means over directions and each element's atoms, are 2.93 for Ba, 5.32 for Nb and −2.75 for O. A line's dipole needn't follow from the mean Born charges, since their principal values run from −6.26 to −1.27 for O.", "An imaginary frequency means that in r²SCAN the crystal would distort along that vibration. Moving the atoms along the vibration at 45i cm⁻¹ would lower the space group to P-62c.", "The remaining notes are on the crystal's structure and ground state.", "The crystal lies 79 meV per atom above another structure of this formula, one from the Materials Project in space group Pm-3m.", "In r²SCAN, a gap as narrow as this crystal's is often half the real one, or less."]}, "run_times": {"this_property": ["r²SCAN DFPT Γ-point phonons, permittivity and Born charges with their ground state (20 atoms, 196 k-points, further k-points of its own for the field's response): 1.9 min on 16 vCPUs (AMD EPYC)."]}}